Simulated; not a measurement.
{"formula": "Sr2Pd2Sn", "space_group": "C2/c", "property": "Bader charges", "method": {"name": "r²SCAN, with Bader's analysis of the density", "program": "our DFT code", "known_error": "In our tests on over 100 crystals, our DFT code's and VASP's mean charges of an element differed by 0.01 e in the median, and by about 0.3 e at most, in perchlorates, where our DFT code's match a calculation with all the electrons."}, "notes": ["A Bader charge is not an oxidation state: in a salt it's usually smaller, and in an alloy it also counts how the atoms share the space.", "Our own script averages the atoms' charges, and gives any maximum of the density on a bond between two like atoms of a non-metal or metalloid to those atoms.", "Electrons between the atoms, as in an electride, count as an atom's unless the density has a maximum there.", "The values leave out spin–orbit coupling."], "values": {"mean_charges_e": {"Sr": 1.33, "Pd": -1.07, "Sn": -0.52}, "mean_basin_volumes_Å3": {"Sr": 20.1, "Pd": 27.7, "Sn": 32.1}}, "structure": {"cell": {"a": 10.329, "b": 5.981, "c": 8.492, "beta": 103.04}, "sites": [["Sr", "8f", 0.1492, 0.141, 0.1481], ["Pd", "8f", 0.131, 0.367, 0.4983], ["Sn", "4e", 0, 0.6332, 0.25]], "relaxed_in": "r²SCAN", "starting_structure": "a calculated one from the Open Quantum Materials Database"}, "ground_state": {"method": "r²SCAN", "program": "our DFT code", "energy_above_hull_meV_per_atom": 26, "magnetic_order": "none"}, "notes_on_the_results": {"notes": ["The remaining notes are on the crystal's structure and ground state.", "The crystal lies 26 meV per atom above another structure of this formula, one from our own calculations in space group Fdd2."]}, "run_times": {"this_property": ["Our DFT code, r²SCAN single point with Bader charges (10 atoms, 405 k-points): 18 s on 16 vCPUs (AMD EPYC)."]}}